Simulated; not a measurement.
{"step": "cyclo[CCHCHCHCHCH]* → cyclo[CCCHCHCHCH]* + H*", "face": "tetragonal MoSi₂(110)", "about": "Part of a network of reactions for the thermal atomic layer deposition of MoSi2 on itself. The slab was cut from the crystal at rev-vdW-DF2's lattice (a = 3.215, c = 7.867 Å), and is 6.8 Å thick, with its lowest 50% of atoms held and Mo and Si outermost. In rev-vdW-DF2 its surface energy is 8% above that of the lowest face that was tried, (112), at chemical potentials midway between those of the film's equilibria with its two neighbouring solids. In rev-vdW-DF2's tests of this slab with Cl, CO and an adatom, a finer k-mesh than the energies' moved an energy of adsorption by up to 0.005 eV (0.2%), a wider cell (where the site was the same) by 0.007 eV (0.3%), and more held layers by 0.04 eV (2.1%), where the percentages are of those energies' mean size. The film is taken to be this form of the crystal, though it may grow in another, or be amorphous.", "method": "Plane-wave PAW DFT in our DFT code. rev-vdW-DF2 made the structures and vibrations, from starts that learned potentials proposed, and r²SCAN+rVV10, optB88-vdW and RPBE are single points on those structures. optB88-vdW is close kin to rev-vdW-DF2, so their agreement shows little, and RPBE has no dispersion, so it binds large fragments too weakly. A star marks what is adsorbed. Each fragment is alone in its cell on a clean face, where a film that grows is crowded and rough. Energies are electronic, with no zero-point energy unless they say so. The slab is Mo28Si56, with its lowest 42 atoms held, in a cell of 1.25 nm² by 25 Å, with a dipole correction. Its k-mesh is 2×2 shifted for structures and 3×3 for energies, which are extrapolated from a Gaussian smearing of 0.2 eV. Each energy had a search for lower electronic states. rev-vdW-DF2's also tested for a magnet, and the other methods have spin only where it found one. Wavenumbers are with the slab held still, so by the reduced mass the stretch of a bond to one of its atoms is too low, by up to about half where that atom is much the lighter. Reactants and products are each at their lowest found, and apart, from runs that aren't among those timed here. Atoms count as bonded within 1.22 times the sum of their covalent radii plus 0.1 Å, and hollows of different stacking aren't told apart.", "search": "The learned potential PET-MAD began 18 scans and 40 guesses with the bonds half made, and refined the lowest, which it also tried at 24 other places. Another learned potential climbed from 32 copies of the lowest tops. DFT tried 1 of the lowest paths, and a lower one may exist. Moves between sites and conformers are taken to be faster than the step. One calculator jumped between all these structures, which is the likely cause of any warning on its trajectory's energy.", "known_errors": ["Against 15 barriers of small molecules on Ru, Rh, Ir and NiAl, derived from measurements (three are those of functionals that match molecular beams, one of them RPBE), the mean absolute error was 0.41 eV (46% of the mean size) in rev-vdW-DF2, 0.50 (55%) in r²SCAN+rVV10, 0.35 (39%) in optB88-vdW and 0.16 (18%) in RPBE. On average rev-vdW-DF2 put the 7 from the gas 0.56 eV (77%) too low, the 5 splittings on the surface 0.29 eV (31%) too low and the 3 recombinations 0.28 eV (22%) too high. In rev-vdW-DF2, 29 differences between them of over 0.2 eV (0.87 on average) were 58% off, and 86% had the right sign. So rev-vdW-DF2 missed our pass mark (0.2 eV and 25%, with differences under 50% off and 85% right in sign). RPBE met it. Trends between faces are barely tested. No measured case had a halogen, a precursor or a large ligand, or was on Mo or a silicide.", "A random 162 steps were searched again on PET-MAD alone, about three times as hard and from another seed. In rev-vdW-DF2 its top was over 0.1 eV lower (about 14% of a typical barrier) in 24, and that much higher in 11. Only 10 of the lower ones were converged saddles that lead to the products, and those were at most 0.5 eV lower.", "As a test of the program alone, VASP made r²SCAN+rVV10 single points on the same structures for 1099 steps of smaller fragments without spin. Its barriers differed from our DFT code's by a mean 0.004 eV (0.6% of their mean size), and by at most 0.03."], "outcome": "The top is a saddle that was converged on DFT's forces, with a negative curvature along its mode. DFT relaxations from its two sides gave the structures before and after it. Those could stop at 0.05 eV/Å, so either may be a shelf and no true minimum.", "top_above_the_reactants_eV": {"rev-vdW-DF2": 0.34, "r²SCAN+rVV10": 0.36, "optB88-vdW": 0.33, "RPBE": 0.26, "range": "0.10 eV, 31% of their mean size (0.03 eV without RPBE)"}, "reaction_energy_eV": {"rev-vdW-DF2": -0.2, "r²SCAN+rVV10": -0.21, "optB88-vdW": -0.32, "RPBE": -0.47, "range": "0.27 eV, 90% of their mean size (0.12 eV without RPBE)", "signs": "agree"}, "rates": {"about": "By transition-state theory, at kT/h over the highest in free energy of the top and the two sides, with no tunnelling, diffusion or count of equivalent paths. Where two fragments meet, a constant is per site, and is to be multiplied by both coverages. The adsorbate's atoms vibrate harmonically on a rigid slab, with imaginary modes and those under 50 cm⁻¹ raised to that, which understates the entropy of what is loosely bound.", "°C": [200, 300, 400], "forward": {"rev-vdW-DF2_zero_point_change_to_the_top_eV": -0.11, "rev-vdW-DF2_prefactor_over_the_top_at_300_°C_per_s": "1.1e+13", "log10_rate_constant_per_s": {"rev-vdW-DF2": [10.5, 11.0, 11.4], "r²SCAN+rVV10": [10.3, 10.8, 11.2], "optB88-vdW": [10.7, 11.2, 11.5], "RPBE": [11.4, 11.7, 12.0], "range": [1.1, 0.9, 0.8], "range_without_RPBE": [0.4, 0.4, 0.3]}}, "backward": {"rev-vdW-DF2_zero_point_change_to_the_top_eV": -0.02, "rev-vdW-DF2_prefactor_over_the_top_at_300_°C_per_s": "2.7e+12", "log10_rate_constant_per_s": {"rev-vdW-DF2": [6.9, 7.9, 8.6], "r²SCAN+rVV10": [6.6, 7.6, 8.4], "optB88-vdW": [5.8, 7.0, 7.8], "RPBE": [4.8, 6.2, 7.1], "range": [2.1, 1.7, 1.5], "range_without_RPBE": [1.1, 0.9, 0.8]}}}, "in_rev-vdW-DF2": {"apart": {"cyclo[CCHCHCHCHCH]*": "C to 1 Mo and 1 Si (×2); C to 1 Mo; H to 1 Mo", "cyclo[CCCHCHCHCH]*": "C to 1 Mo and 1 Si (×2)", "H*": "H to 1 Mo"}, "along_the_path": {"before": {"eV_against_the_top_on_the_structures_mesh": -0.33, "parting_C10–H11_Å": 1.16, "bonded": "C to 1 Mo and 1 Si (×2); C to 1 Mo; H to 1 Mo"}, "top": {"eV_against_the_top_on_the_structures_mesh": 0.0, "parting_C10–H11_Å": 1.66, "bonded": "C to 1 Mo and 1 Si (×2); C to 1 Mo; H to 1 Mo"}, "after": {"eV_against_the_top_on_the_structures_mesh": -0.26, "parting_C10–H11_Å": 2.64, "bonded": "C to 1 Mo and 1 Si (×2); C to 1 Mo; H to 1 Mo"}}, "at_the_top": {"bonds_to_the_slab_Å": {"C1–Si(s)": [1.87], "C1–Mo(s)": [2.49], "C2–Mo(s)": [2.62], "C10–Si(s)": [2.04], "C10–Mo(s)": [2.34], "H11–Mo(s)": [1.78]}, "own_bonds_Å": {"C1–C2": 1.42, "C2–C4": 1.41, "C4–C6": 1.4, "C6–C8": 1.4, "C1–C10": 1.46, "C8–C10": 1.42}, "bader_charge_e": -1.51, "bader_charges_e": {"C1": -0.77, "C2": -0.11, "C4": -0.01, "C6": -0.01, "C8": -0.03, "C10": -0.57}, "work_function_eV": {"clean": 4.45, "with_it": 4.09}, "d_band_centre_of_the_bonded_atoms_when_clean_eV": -0.11, "largest_move_of_a_slab_atom_Å": 0.23, "wavenumbers_cm-1": "795i 74 107 167 226 285 291 404 462 518 593 632 682 701 791 867 930 943 1001 1010 1081 1146 1176 1288 1342 1382 1485 1492 1655 3050 3057 3081 3096", "structure_Å": "C1 0.00 0.00 1.53; C2 0.23 1.08 2.42; H3 -0.47 1.91 2.48; C4 1.28 0.96 3.35; H5 1.51 1.79 4.02; C6 2.02 -0.23 3.45; H7 2.82 -0.30 4.20; C8 1.76 -1.32 2.62; H9 2.35 -2.24 2.73; C10 0.77 -1.23 1.61; H11 -0.26 -2.53 1.71; Si(s) -1.06 -0.23 0.01; Mo(s) 0.84 1.73 -0.05; Si(s) 1.80 -0.79 -0.09; Mo(s) 0.02 -2.73 -0.03"}}, "run_times": ["a search for a fragment's poses with the learned potential PET-MAD (95 atoms): 623 s on 16 vCPUs (Intel Xeon).", "a search for a step's saddles with the learned potential PET-MAD (95 atoms): 557 s on 16 vCPUs (AMD EPYC).", "rev-vdW-DF2 search for a saddle and its ends in our DFT code, with the learned potential PET-MAD choosing the steps (95 atoms): 414 s on 16 vCPUs (AMD EPYC).", "rev-vdW-DF2 relaxation of a slab in our DFT code (84 atoms): 23 s on 16 vCPUs (AMD EPYC).", "rev-vdW-DF2 single point on a slab in our DFT code, with a search for lower electronic states, 3 runs (84 to 95 atoms): 23 to 313 s each on 16 vCPUs (AMD EPYC).", "r²SCAN+rVV10 single point on a slab in our DFT code, with a search for lower electronic states, 2 runs (84 to 95 atoms): 89 to 159 s each on 16 vCPUs (AMD EPYC).", "optB88-vdW single point on a slab in our DFT code, with a search for lower electronic states, 2 runs (84 to 95 atoms): 34 to 143 s each on 16 vCPUs (AMD EPYC, Intel Xeon).", "RPBE single point on a slab in our DFT code, with a search for lower electronic states, 2 runs (84 to 95 atoms): 37 to 71 s each on 16 vCPUs (AMD EPYC, Intel Xeon).", "searches for saddles and their ends with a learned potential, and not DFT (95 atoms): 24 s on one shared H100.", "rev-vdW-DF2 force constants of an adsorbate by finite differences in our DFT code, 2 runs (95 atoms): 419 to 1,498 s each on 16 vCPUs (AMD EPYC, Intel Xeon)."]}